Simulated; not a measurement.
{"title": "As₄(g) → As₄*, on InAs(111)B-2×2", "sort": "adsorption of a growth species", "process": "epitaxy on InAs from the vapour, or its doping, pretreatment or contamination", "equation": "As₄(g) → As₄*", "surface": "InAs(111)B-2×2: one As trimer and one rest atom in each 2×2 unit. It is clean. In the equation, * marks a group on the surface.", "molecules": ["tetraarsenic"], "series": [{"series": "adsorption of a growth species, as the reaction changes (crystal: InAs; face: (111)B-2×2; cover: none)", "what_changes": "the reaction", "here": "As₄(g) → As₄*"}, {"series": "adsorption of a growth species, as the crystal changes (reaction: As₄(g) → As₄*; face: (111)B-2×2; cover: none)", "what_changes": "the crystal", "here": "InAs"}, {"series": "adsorption of a growth species, as the face changes (reaction: As₄(g) → As₄*; crystal: InAs; cover: none)", "what_changes": "the face", "here": "(111)B-2×2"}], "method": {"slab": "The slab has 6 atomic layers, and was built at the bulk's r²SCAN+rVV10 lattice constants. Its lowest two layers are held, as is the underside's ending of H on three dangling bonds in four and AsH₃ on the fourth. The top's reconstruction and cover were chosen, and weren't tested against others. For this record DFT relaxed all but the 45 held atoms of the slab's 102 (In₃₆As₄₈H₁₈), in a periodic cell of 14.90 by 14.90 Å at 60° (1.92 nm²) that is 30 Å high.", "dft": "Plane-wave PAW DFT in our DFT code, with a cutoff of 510 eV (around which the plane waves fade out), a 2×2 mesh of k-points shifted from Γ by 0.5 and 0.5 of a step, Gaussian smearing of 0.02 eV and a dipole correction. Each gas is one molecule in a box, at the same cutoff. Structures were converged on r²SCAN+rVV10's own forces, to 0.03 eV/Å unless a doubt says otherwise, by our optimiser, in which a learned potential only chooses the next point. Each energy is then a single point with a search for lower electronic states, magnetic ones included. The values in HSE06-D3(BJ), rev-vdW-DF2, RPBE and ωB97M-V are such single points on r²SCAN+rVV10's structures, and not those methods' own minima or saddles. RPBE has no dispersion term, so can put a state that dispersion binds, as it does a large adsorbed molecule, far too high.", "search": "Where a state's sites or forms were searched, that was done with the potential PET-MAD (PET-MAD-S 1.6, learned from r²SCAN without spin), with D3(BJ) added. DFT relaxed the lowest few, and its lowest is given, passing over any that were seen to have split or swapped atoms. A lower form may exist."}, "known_errors": ["This sort of step hasn't been checked against measurements. Where 17 of our saddles' energies from the gas were set against experiments, mostly for small molecules on silicon and metals, r²SCAN+rVV10 was off by 0.38 eV on average (70% of their mean size), and too low in 16. On the same structures the error was 0.30 eV (55%) in rev-vdW-DF2, 0.28 eV (51%) in RPBE.", "On our structures, mostly of non-metals, VASP's single points repeated 133 of r²SCAN+rVV10's barriers to 0.008 eV on average (1% of their mean size), and 159 reaction energies to 0.012 eV (1%). A finer k-mesh moved such values by under 0.01 eV on average (under 1%), and by 0.17 eV at most.", "Energies are electronic ones, extrapolated to no smearing, with no zero-point, thermal or entropy terms and no spin–orbit coupling. They hold for this slab and coverage, and the slab's size wasn't varied for this case."], "values": [{"quantity": "adsorption energy", "definition": "The energy with the molecule in the lowest place that was found, less that of the surface and the molecule apart, so it's negative where it binds. No path from the gas was calculated.", "eV": {"r²SCAN+rVV10": -0.55, "HSE06-D3(BJ)": -0.95, "rev-vdW-DF2": -0.53, "RPBE": 0.22, "ωB97M-V": -0.63}, "agreement": "The slab's 4 methods with dispersion agree on the sign, and span 0.42 eV, or 76% of r²SCAN+rVV10's value. RPBE, without dispersion, has the opposite sign to r²SCAN+rVV10."}], "states": {"about": "All of these are r²SCAN+rVV10's, unless a key names another method. An atom's number is its place in the cell, and a bonded neighbour is any atom within about 1.3 times the sum of the covalent radii, which at a saddle can be a mere contact. Bader's charges are left out where their basins were doubtful, and on a slab with covalent bonds between like atoms, where their signs can mislead. Löwdin's are on another scale, and are too positive by the electrons that their orbitals miss, as their mean shows. A slab's gap and edges are those of the whole thin slab at its k-points, surface states and underside included, so they aren't the material's own. Those points omit Γ, so they can overstate even the slab's gap, and serve only to compare states. Where a molecule has no bound empty level, its LUMO is a state of its box. The dipole is the whole cell's, and is positive where its positive end is on top.", "each": [{"state": "the surface", "formula": "In₃₆As₄₈H₁₈", "forms_relaxed_by_dft": 1, "loewdin_charges_e": {"mean of all atoms": 0.03}, "gap_eV": {"r²SCAN+rVV10": 1.38, "HSE06-D3(BJ)": 1.68}, "band_edges_from_the_vacuum_eV": {"r²SCAN+rVV10": {"highest_filled": -5.44, "lowest_empty": -4.07}, "HSE06-D3(BJ)": {"highest_filled": -5.61, "lowest_empty": -3.92}}, "dipole_e_Å": -1.61}, {"state": "As₄ in the gas", "formula": "As₄", "bonded_neighbours_Å": {"As1": "As2 2.42, As4 2.42, As3 2.42", "As2": "As1 2.42, As3 2.42, As4 2.42"}, "loewdin_charges_e": {"As1": 0.07, "As2": 0.07, "mean of all atoms": 0.07}, "homo_lumo_gap_eV": {"r²SCAN+rVV10": 4.6, "HSE06-D3(BJ)": 5.15}}, {"state": "As₄ on the surface", "formula": "In₃₆As₅₂H₁₈", "forms_relaxed_by_dft": 2, "bonded_neighbours_Å": {"As103": "As105 2.42, As104 2.42, As106 2.44", "As104": "As103 2.42, As105 2.42, As106 2.44"}, "loewdin_charges_e": {"As103": 0.07, "As104": 0.07, "mean of all atoms": 0.03}, "gap_eV": {"r²SCAN+rVV10": 1.37, "HSE06-D3(BJ)": 1.67}, "band_edges_from_the_vacuum_eV": {"r²SCAN+rVV10": {"highest_filled": -5.43, "lowest_empty": -4.07}, "HSE06-D3(BJ)": {"highest_filled": -5.6, "lowest_empty": -3.93}}, "dipole_e_Å": -1.6, "positions_Å": "As103 11.02 -0.03 21.01; As104 13.12 1.17 21.06; As105 13.11 -1.25 20.96; As106 12.42 -0.12 23.00"}]}, "run_times": ["relaxations with the learned potential PET-MAD and D3(BJ) (106 atoms): 268 s on 8 vCPUs (AMD EPYC).", "r²SCAN+rVV10 relaxation in our DFT code, with the learned potential PET-MAD choosing the steps, 3 runs (102 to 106 atoms): 413 to 573 s each on 16 vCPUs (Intel Xeon).", "r²SCAN+rVV10 single point in our DFT code, with a search for lower electronic states, 3 runs (102 to 106 atoms): 446 to 598 s each on 16 vCPUs (Intel Xeon, Intel Xeon 6975P-C).", "rev-vdW-DF2 single point in our DFT code, with a search for lower electronic states, 2 runs (102 to 106 atoms): 176 to 351 s each on 16 vCPUs (AMD EPYC, Intel Xeon).", "RPBE single point in our DFT code, with a search for lower electronic states, 2 runs (102 to 106 atoms): 143 to 226 s each on 16 vCPUs (AMD EPYC, Intel Xeon).", "HSE06-D3(BJ) single point in our DFT code, with a search for lower electronic states, 2 runs (102 to 106 atoms): 41 to 42 s each on one H100.", "ωB97M-V single point in our DFT code, with a search for lower electronic states, 2 runs (102 to 106 atoms): 146 to 149 s each on one H100.", "r²SCAN+rVV10 relaxation of a molecule in our DFT code, with the learned potential PET-MAD choosing the steps (4 atoms): 13 s on 8 vCPUs (AMD EPYC).", "r²SCAN+rVV10 single point of a molecule in our DFT code, with a search for lower electronic states (4 atoms): 14 s on 8 vCPUs (AMD EPYC).", "rev-vdW-DF2 single point of a molecule in our DFT code, with a search for lower electronic states (4 atoms): 10 s on 8 vCPUs (AMD EPYC).", "RPBE single point of a molecule in our DFT code, with a search for lower electronic states (4 atoms): 6 s on 8 vCPUs (AMD EPYC).", "HSE06-D3(BJ) single point of a molecule in our DFT code, with a search for lower electronic states (4 atoms): 14 s on 8 vCPUs (AMD EPYC).", "ωB97M-V single point of a molecule in our DFT code, with a search for lower electronic states (4 atoms): 32 s on 8 vCPUs (AMD EPYC)."]}